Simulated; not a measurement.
{"formula": "CeSe2S", "space_group": "P2_1/m", "property": "refractive index and optical absorption", "method": {"name": "r²SCAN+rVV10 by independent particles, moved to HSE06's gap, without excitons, local fields, phonons or spin–orbit coupling", "program": "dft", "known_error": "In our tests on 54 crystals with direct gaps over 1.2 eV, it missed the refractive index measured below the gap by 3% on average, while Abbe numbers were about a quarter too high, and absorption near the edge was often only half the measured."}, "notes": ["Local fields would lower the index and the absorption most for light polarised perpendicular to its layers. In our tests on four layered semiconductors, that index less the one within the layers was 0.2 to 0.6 too high, so a large birefringence may be half the real one, and a small one many times too small or of the wrong sign. r²SCAN+rVV10 misplaces the f levels of Ce, so the transitions from or to them are unreliable.", "The onsets share the error of HSE06's gap. In our three tests on gaps that end in an empty f level, HSE06 without spin–orbit coupling lay 0 to 1.1 eV above the measured optical gap.", "Coordinates of k are in the reciprocal axes of the conventional cell.", "The remaining notes are on the crystal's structure and ground state.", "r²SCAN leaves the 4f electron of trivalent Ce at the Fermi level, which can make an insulator a metal. A partly filled 4f shell has several states in r²SCAN, and a calculation can end in one that is up to 0.1 eV per atom above the lowest."], "caution": "Some of these results are doubtful; see the notes after them.", "structure": {"cell": {"a": 5.504, "b": 4.096, "c": 9.356, "beta": 97.28}, "sites": [["Ce", "2e", 0.2187, 0.25, 0.3551], ["Se", "2e", 0.0466, 0.25, 0.8238], ["Se", "2e", 0.6293, 0.25, 0.8443], ["S", "2e", 0.735, 0.25, 0.4419]], "relaxed_in": "r²SCAN+rVV10", "starting_structure": "a guess, made by putting other elements into another crystal's structure, and relaxing or resizing it with learned potentials"}, "values": {"refractive_index_at_long_wavelengths": 3.03, "electronic_permittivity": 9.16, "refractive_index_at_589_nm": 3.47, "refractive_index_at_589_nm_by_polarisation": {"nearly perpendicular to the bc plane": 3.21, "at 4° from c": 3.44, "along b": 3.79}, "birefringence_at_long_wavelengths": 0.292, "birefringence_at_589_nm": 0.578, "abbe_number": null, "onset_of_direct_absorption_at_1_per_μm_eV": 1.57, "onset_above_band_gap_eV": 0.11, "onset_of_direct_absorption_at_10_per_μm_eV": 1.72, "direct_absorption_at_589_nm_per_μm": 24, "efficiency_of_an_ideal_solar_cell_0.5_μm_thick_by_direct_absorption_percent": 28.0}, "ground_state": {"method": "r²SCAN+rVV10", "program": "dft", "energy_above_hull_meV_per_atom": 12, "magnetic_order": "none"}, "notes_on_the_results": {"notes": ["Every transition is moved up by 0.76 eV, which makes the least direct gap 1.57 eV, as in HSE06. The band gap in HSE06 is 1.46 eV, and without phonons nothing is absorbed between the two.", "The transition across r²SCAN+rVV10's least direct gap, at a point near k = (0, 0.19, 0.44), is weak: its Kane energy 2|p|²/m is 0.06 eV, as a mean over polarisations. No transition at that point up to 3.0 eV higher has a mean Kane energy of 1 eV.", "The polarisations' onsets lie close together: their spread, from where one reaches 1 per μm to where all do, is 0.04 eV.", "Up to 9 eV, the mean ε₂, smoothed by 0.1 eV, has peaks of 9.7 at 2.3 eV, 7.9 at 5.4 eV and 7.9 at 7.4 eV.", "Light of 589 nm lies above the direct gap, so the index there is the real part of a complex one, which we haven't tested and which can change fast with the wavelength. The mean index doesn't rise from 656 nm to 486, where it is 4.07 and 2.31, so it has no Abbe number.", "Sunlight (AM1.5G) offers 30.5 mA/cm² above the band gap of 1.46 eV, of which a film 500 nm thick on a mirror, with no reflection at its front, absorbs 26.3 by direct transitions. With only the radiative loss of a perfect absorber with that gap, a film's efficiency would be 28.0%.", "Spin–orbit coupling, which is left out, narrows the least direct gap by 0.15 eV, and may move the onsets by as much.", "The remaining notes are on the crystal's structure and ground state.", "Another structure of this formula, one from Alexandria in space group Cmcm, lies 11 meV per atom below the crystal.", "At its size, the gap in r²SCAN+rVV10 is typically 20 to 40% too narrow, by our tests, and can be under half the real one.", "Its Ce comes out tetravalent, with no moment, which is doubtful in a compound without N, O, F or Cl: in our tests Ce was trivalent in all 30 such compounds that had a gap and a measured structure, though most of their formulas ask for that. So the real crystal, if it exists, may have moments on Ce, and then a narrower gap or none, whatever the method's usual error."]}, "run_times": {"this_property": ["HSE06 single point with band energies (8 atoms, 80 k-points, bands at 10 k-points): 3.6 min on 16 vCPUs (AMD EPYC).", "r²SCAN+rVV10 single point with independent-particle optics (8 atoms, 150 k-points, 75-point k-mesh for the optics, 113 bands, k·p interpolation between the k-points): 53 s on 4 vCPUs (AMD EPYC).", "r²SCAN+rVV10 single point with independent-particle optics (8 atoms, 150 k-points, 1 k-point for the optics, 37 empty bands): 27 s on 4 vCPUs (AMD EPYC).", "Together these used 63 vCPU-minutes."]}}